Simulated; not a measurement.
{"stack_from_the_bottom_up": "Rh2Si-terminated RhSi(101) | about 3 O atoms per nm² | Rh2Si-terminated RhSi(101)", "subject": "The electrical resistance and the adhesion of a join that holds foreign atoms, such as an etch, a precursor or the air leaves, as at the floor of a via in a chip's wiring.", "series": ["Conductors on both sides of about 3 O atoms per nm² (what changes is the conductor)", "O between two crystals of Rh2Si-terminated RhSi(101) (what changes is its amount)"], "method": {"structure": "Plane-wave PAW r²SCAN in our DFT code, at 0 K, with a smooth cutoff centred on 540 eV and no spin–orbit coupling. The slab has 144 atoms and 78 Å², with vacuum beyond it and a dipole correction. Its crystals share one plane lattice, at which each bulk was relaxed along the normal. Each lead's outer planes keep that bulk's spacing, and the upper ones move as one block. The rest was relaxed with 12 k-points in the plane and 0.2 eV of Gaussian smearing, without spin.", "search": "The learned potentials PET-MAD-XS and PET-MAD proposed forms, in 1,935 relaxations and short anneals. Those varied each crystal's translation and twin, the foreign atoms' places, those of a compound's unlike atoms, and the number of each lead's atoms at its face (by whole formula units), which come from or go to its bulk. The first, independent searches ended 0.01, 0.05, 0.05 and 0.27 J/m² over PET-MAD's lowest, and others went on from their forms, so a lower one may well exist. r²SCAN relaxed 13 forms, and the lowest that kept both leads' crystals whole is given. The faces, their orientation and the repeat were chosen, and the foreign atoms were kept at the join and from forming a gas's molecules, so their loss wasn't tried.", "resistance": "Landauer transmission at zero bias between two semi-infinite perfect crystals, from plane-wave PAW DFT in our DFT code, in r²SCAN, PBEsol and LAK (the meta-GGA of Lebeda, Aschebrock and Kümmel), all on one structure. The junction's potential comes from a slab of 252 atoms, with about 15 Å or more of each crystal, k-points that span 38 Å or more, a Gaussian smearing of 0.1 eV and no search for lower electronic states. Each crystal's potential comes from a bulk run of its own. The plane waves fade out smoothly around 540 eV in r²SCAN, 510 eV in PBEsol and 570 eV in LAK. The conductance per area, G, is averaged over the electrons' energies at 300 K, with the atoms at rest, and is summed over 74 inequivalent k-points in r²SCAN, on a fixed mesh of 12×12. With G₁ and G₂ the perfect crystals' ballistic conductances, the specific resistance is 1/G − (1/G₁ + 1/G₂)/2, a formula that takes the arriving electrons' directions to be randomised. 1 fΩ m² is 10⁻¹⁵ Ω m².", "adhesion": "The work of separation is the least that was found for a cut at the join, with the foreign atoms free to take any place on either face, so a fast crack may need more. The leads' atoms only relax after each such move, though that can rebuild a face. None comes from or goes to the bulk on parting, so the faces keep any vacancies of the join. The potentials relaxed 940 partings, and r²SCAN their best 6. Those came from two independent searches, whose works differed by 0.21 J/m² (6.9%). They tried other places for the foreign atoms only in cuts that ran among them or within about a plane of the nearest, though then from any depth, and only relaxed the other cuts. Each half keeps the stack's plane lattice, and was shaken and relaxed by r²SCAN, with no other search for reconstructions. The energies are single points with 22 k-points and 0.15 eV of smearing, extrapolated to none, each with a search for lower electronic states, which tries other magnetic orders in r²SCAN only. PBEsol and RPBE use r²SCAN's structures, scaled evenly to their own mean volume of the two leads."}, "checks_and_errors": {"resistance": "This method missed its lab check. On sharp joins of 27 pairs of elemental metals, the main method differed from the resistances measured in cold, mostly sputtered multilayers by a factor of 1.8 on average, with 16 too high, and several off by over threefold. A magnet counted by a quarter of the sum of its two spins' resistances. Without the 4 pairs that mix most in those samples the mean factor was 1.6. Where two pairs' measurements differ by over 75%, it ordered them rightly 83% of the time. Through a layer of h-BN it was many orders of magnitude under the one measurement, whose transferred sheet may not have been in clean contact. We found no usable measurement for a conducting liner, a residue or a compound's join. As a second code, SIESTA with TBtrans repeated 88 of our smaller junctions in PBEsol, on the same structures and by the same formula. Of those, 53 had a liner or residue, and 81 were drawn at random. It gave no result on 2 more. It hadn't finished 2 more. Our DFT code's whole resistance differed from SIESTA's by a median 1.9%, and by at most 17%.", "adhesion": "Works of adhesion missed our lab check, on 12 similar pairs, nearly all with Cu. Clean cells at 0 K differed from the measurements, most of which were made hot, by 99% of their size on average (10 too high).", "our_tests_of_these_stacks": "In 12 stacks, longer leads with refined k-points moved the resistance by under 4%, but by 9% through graphene. In eight, denser k-points moved the work by under 1%. The structure is far less sure. Nearly tied forms have differed twofold in resistance. In ten such joins a repeat of 1.6 to 2 times the area, with nearly the same amount, changed the resistance by a median 11% and by up to 33%. It changed the work by a median 11% and by up to 43%, except that the weakest join's doubled. Those changes include any misses of the searches. In 12 drawn at random, a search of twice the effort from another seed ended over 0.01 J/m² lower twice and higher twice, by up to 0.09 J/m² (about 4% of a typical work). ", "limits": "A join with foreign atoms is in the lowest form that was found with the conductors' faces free to rearrange, and not as a process would leave it. Leads of one conductor are aligned or twinned, so their clean join has no ordinary grain boundary and little or no resistance, whereas two conductors' has its own. The repeat is too small for wide islands. Semilocal functionals can make an oxide or a halide conduct too well."}, "layers_in_r²SCAN": {"lower RhSi": {"crystal": "MnP type", "axes_of_its_indices_A": [5.5, 3.1, 6.4], "surface_cells": 3, "principal_strains_in_the_plane_percent": [0.0, 0.0], "strain_along_the_normal_percent": 0.0}, "O": {"atoms": {"O": 2}, "atoms_per_nm2": 2.6, "range_of_their_heights_A": 2.45}, "upper RhSi": {"crystal": "MnP type", "axes_of_its_indices_A": [5.5, 3.1, 6.4], "surface_cells": 3, "principal_strains_in_the_plane_percent": [0.0, 0.0], "strain_along_the_normal_percent": 0.0, "least_angle_between_its_closest_rows_and_those_of_the_crystal_below_deg": 0, "orientation": "the lower lead's"}, "the_conductor's_atoms_at_the_join_beyond_two_perfect_faces": -2}, "resistance": {"by_method": {"r²SCAN": {"specific_resistance_fOhm_m2": 12.2, "conductance_per_fOhm_m2": 0.05662, "perfect_crystal's_ballistic_conductance_per_fOhm_m2": 0.182, "percent_of_channels_reflected": 68.8, "change_in_the_resistance_on_every_other_k_point_percent": 0.9}, "PBEsol": {"specific_resistance_fOhm_m2": 11.9, "conductance_per_fOhm_m2": 0.05744, "perfect_crystal's_ballistic_conductance_per_fOhm_m2": 0.181, "percent_of_channels_reflected": 68.3, "change_in_the_resistance_on_every_other_k_point_percent": -3.8}, "LAK": {"specific_resistance_fOhm_m2": 12.3, "conductance_per_fOhm_m2": 0.05615, "perfect_crystal's_ballistic_conductance_per_fOhm_m2": 0.181, "percent_of_channels_reflected": 68.9, "change_in_the_resistance_on_every_other_k_point_percent": -0.1}}, "range_across_methods_as_percent_of_their_mean": 3.2, "what_it_adds_to_a_via_of_10_by_10_nm_in_r²SCAN_ohm": 122}, "adhesion": {"the weakest cut": {"work_of_separation_J_m2": {"r²SCAN": 3.04, "PBEsol": 3.2, "RPBE": 2.35}, "O_atoms_on_each_half": {"lower": 0, "upper": 2}, "outer_layers_of_each_relaxed_half_ending_at_its_face": {"lower": "6 Rh + 6 Si (over 0.7 Å) / 6 Rh + 6 Si (over 0.7 Å) / 6 Rh + 6 Si", "upper": "6 Rh + 6 Si (over 0.8 Å) / 5 Rh + 5 Si (over 0.9 Å) / 2 O"}, "work_functions_of_the_parted_faces_in_r²SCAN_eV": {"lower half": 5.07, "upper half": 5.23}}}, "other_low_forms": [{"r²SCAN_energy_over_the_given_form_J_m2": 0.027, "r²SCAN_specific_resistance_fOhm_m2": 7.83, "doubts": ["Some of these results are doubtful; see the notes after them."], "notes_on_the_results": {"doubts": ["In r²SCAN: a crystal has few channels. "]}}, {"r²SCAN_energy_over_the_given_form_J_m2": 0.12, "the_conductor's_atoms_at_the_join_beyond_two_perfect_faces": -4, "r²SCAN_specific_resistance_fOhm_m2": 11.7, "doubts": ["Some of these results are doubtful; see the notes after them."], "notes_on_the_results": {"doubts": ["In r²SCAN: a crystal's potential in the slab strays from its bulk's by over 0.15 eV somewhere, so the slab may be too short.", "In r²SCAN: a crystal has few channels. "]}}], "with_copper_for_comparison": {"Cu(111) | about 3 O atoms per nm² | Cu(111)": {"specific_resistance_fOhm_m2": {"r²SCAN": 0.345, "PBEsol": 0.337, "LAK": 0.352}, "work_of_separation_J_m2": {"r²SCAN": 2.54, "PBEsol": 2.65, "RPBE": 1.66}}}, "bonds_and_charges_in_r²SCAN": {"O": {"its_atoms": {"O": {"atoms": 2, "mean_bader_charge_e": -1.6}}, "their_neighbours": {"O-O": {"shortest_A": 2.48}, "O-Si": {"shortest_A": 1.69, "within_2.12_A": {"for_each_atom": 2.0, "mean_A": 1.7}}, "O-Rh": {"shortest_A": 2.12, "within_2.5_A": {"for_each_atom": 1.0, "mean_A": 2.15}}}, "the_leads'_atoms_within_its_range_of_heights": {"Rh": {"atoms": 5, "mean_bader_charge_e": -0.89}, "Si": {"atoms": 5, "mean_bader_charge_e": 0.91}}, "the_leads'_atoms_that_it_touches_beyond_that_range": {"Si": {"atoms": 4, "mean_bader_charge_e": 1.35}, "Rh": {"atoms": 2, "mean_bader_charge_e": -0.63}}}, "the leads' deeper relaxed planes": {"lower RhSi": {"Si": {"atoms": 10, "mean_bader_charge_e": 0.84}, "Rh": {"atoms": 11, "mean_bader_charge_e": -0.81}}, "upper RhSi": {"Si": {"atoms": 12, "mean_bader_charge_e": 0.84}, "Rh": {"atoms": 12, "mean_bader_charge_e": -0.81}}}, "net_bader_charge_e_per_nm2": {"O": -4.1}}, "notes": ["From the bottom up, the repeat's layers of atoms around the O are 6 Rh + 6 Si (over 0.8 Å) / 6 Rh + 6 Si + 1 O (over 1.4 Å) / 5 Rh + 5 Si (over 0.7 Å) / 6 Rh + 6 Si + 1 O (over 1.2 Å) / 6 Rh + 6 Si (over 0.8 Å), with 2.3, 1.9, 2.1 and 2.1 Å between their mean heights. The plane there that the fewest bonds between the leads' atoms cross has 77% as many as in the lower crystal, counting a bond as fading from 2.48 to 2.77 Å.", "On parting, 5 Si of the leads moved by over 1 Å (up to 3.2), and the work includes whatever that rebuilding gains.", "In r²SCAN, PBEsol and LAK: a crystal's potential in the slab strays from its bulk's by over 0.15 eV somewhere, so the slab may be too short.", "In r²SCAN, PBEsol and LAK: a crystal has few channels. "], "structure": {"about": "The relaxed slab. Its first 36 atoms and its next 36 are perfect crystal, which the lower and the upper lead continue.", "cell_A": [[8.9986, 0.0, 0.0], [-3.1828, 8.7059, 0.0], [0.0, 0.0, 37.0]], "atoms_A": [["Si", 4.698, 8.297, 11.407], ["Si", 6.82, 2.493, 11.407], ["Si", 5.759, 5.395, 11.407], ["Si", 1.244, 7.034, 10.931], ["Si", 3.365, 1.23, 10.931], ["Si", 2.305, 4.132, 10.931], ["Rh", 3.497, 6.213, 10.702], ["Rh", 5.619, 0.409, 10.702], ["Rh", 4.558, 3.311, 10.702], ["Rh", -1.017, 6.208, 10.685], ["Rh", 1.105, 0.404, 10.685], ["Rh", 0.044, 3.306, 10.685], ["Rh", 1.36, 5.432, 9.007], ["Rh", 0.299, 8.334, 9.007], ["Rh", 2.42, 2.53, 9.007], ["Rh", 5.845, 5.427, 8.989], ["Rh", 4.784, 8.329, 8.989], ["Rh", 6.906, 2.525, 8.989], ["Si", -0.901, 4.605, 8.76], ["Si", -1.962, 7.507, 8.76], ["Si", 0.16, 1.703, 8.76], ["Si", 4.643, 3.342, 8.284], ["Si", 3.582, 6.244, 8.284], ["Si", 5.704, 0.441, 8.284], ["Si", 1.282, 7.048, 7.222], ["Si", 3.404, 1.244, 7.222], ["Si", 2.343, 4.146, 7.222], ["Si", 6.826, 5.785, 6.746], ["Si", 5.765, 8.687, 6.746], ["Si", 7.887, 2.883, 6.746], ["Rh", 0.081, 4.964, 6.517], ["Rh", -0.98, 7.866, 6.517], ["Rh", 1.142, 2.062, 6.517], ["Rh", 4.566, 4.959, 6.5], ["Rh", 3.505, 7.861, 6.5], ["Rh", 5.627, 2.057, 6.5], ["Si", 2.574, 2.586, 25.045], ["Si", 1.513, 5.488, 25.045], ["Si", 0.452, 8.39, 25.045], ["Si", 6.028, 3.849, 25.521], ["Si", 4.967, 6.751, 25.521], ["Si", 7.089, 0.947, 25.521], ["Rh", 3.775, 4.67, 25.75], ["Rh", 2.714, 7.572, 25.75], ["Rh", 4.836, 1.768, 25.75], ["Rh", -0.71, 4.675, 25.767], ["Rh", -1.771, 7.577, 25.767], ["Rh", 0.351, 1.773, 25.767], ["Rh", 5.912, 5.451, 27.445], ["Rh", 4.851, 8.353, 27.445], ["Rh", 6.973, 2.549, 27.445], ["Rh", 1.427, 5.456, 27.462], ["Rh", 0.366, 8.358, 27.462], ["Rh", 2.488, 2.554, 27.462], ["Si", -0.826, 6.278, 27.691], ["Si", 1.296, 0.474, 27.691], ["Si", 0.235, 3.376, 27.691], ["Si", 2.629, 7.541, 28.167], ["Si", 4.75, 1.737, 28.167], ["Si", 3.69, 4.639, 28.167], ["Si", 5.99, 3.835, 29.229], ["Si", 4.929, 6.737, 29.229], ["Si", 7.051, 0.933, 29.229], ["Si", 0.446, 5.098, 29.705], ["Si", -0.615, 8.0, 29.705], ["Si", 1.507, 2.196, 29.705], ["Rh", -1.807, 5.919, 29.934], ["Rh", 0.315, 0.115, 29.934], ["Rh", -0.746, 3.017, 29.934], ["Rh", 2.706, 5.924, 29.952], ["Rh", 4.828, 0.12, 29.952], ["Rh", 3.767, 3.022, 29.952], ["Rh", -0.769, 7.986, 17.39], ["Rh", 1.384, 2.118, 17.393], ["Rh", 3.75, 8.148, 17.371], ["Rh", 5.795, 2.104, 17.346], ["Rh", 4.966, 4.848, 17.332], ["Si", 8.109, 1.478, 17.094], ["Si", 5.979, 7.056, 17.138], ["Si", 3.143, 6.036, 16.674], ["Si", 4.643, 0.063, 16.694], ["Si", 3.581, 2.929, 16.677], ["Si", 2.282, 0.833, 15.575], ["Si", 1.332, 3.751, 15.633], ["Si", 0.25, 6.705, 15.636], ["Si", 4.768, 8.349, 15.128], ["Si", 6.727, 2.546, 15.16], ["Si", 5.773, 5.322, 15.138], ["Rh", -2.012, 7.365, 14.89], ["Rh", 0.04, 1.815, 14.881], ["Rh", -1.081, 4.533, 14.721], ["Rh", 2.441, 7.49, 14.908], ["Rh", 4.52, 1.635, 14.843], ["Rh", 3.494, 4.534, 14.889], ["Rh", 4.792, 6.677, 13.211], ["Rh", 6.915, 0.901, 13.204], ["Rh", 5.823, 3.767, 13.147], ["Rh", 0.276, 6.723, 13.176], ["Rh", 2.362, 0.85, 13.176], ["Rh", 1.366, 3.755, 13.166], ["Si", 2.517, 5.859, 12.963], ["Si", 4.666, 0.067, 12.951], ["Si", 3.589, 2.931, 12.933], ["Si", -0.935, 4.592, 12.43], ["Si", -2.004, 7.483, 12.474], ["Si", 0.12, 1.699, 12.469], ["Rh", 7.976, 2.771, 19.108], ["Rh", -2.142, 5.95, 19.113], ["Rh", 0.087, 0.038, 19.077], ["Rh", 3.509, 2.969, 19.081], ["Rh", 2.724, 5.929, 19.098], ["Rh", 1.412, 8.678, 19.099], ["Si", 1.169, 3.701, 19.229], ["Si", 0.119, 6.641, 19.233], ["Si", 2.364, 0.856, 19.319], ["Si", 4.776, 4.981, 19.783], ["Si", 3.721, 7.953, 19.801], ["Si", 5.749, 2.137, 19.786], ["Si", 8.139, 1.308, 20.882], ["Si", 7.061, 4.229, 20.794], ["Si", 6.02, 7.166, 20.888], ["Si", 2.575, 2.607, 21.328], ["Si", 1.608, 5.519, 21.371], ["Si", 0.47, 8.38, 21.337], ["Rh", 0.349, 3.462, 21.53], ["Rh", -0.667, 6.287, 21.536], ["Rh", 1.405, 0.522, 21.572], ["Rh", 4.823, 3.42, 21.597], ["Rh", 3.838, 6.321, 21.643], ["Rh", 5.905, 0.518, 21.586], ["Rh", 2.49, 4.194, 23.273], ["Rh", 1.432, 7.109, 23.275], ["Rh", 3.547, 1.296, 23.262], ["Rh", 7.007, 4.201, 23.26], ["Rh", 5.973, 7.112, 23.289], ["Rh", 8.068, 1.317, 23.277], ["Si", 4.765, 5.025, 23.514], ["Si", 3.702, 7.932, 23.509], ["Si", 5.81, 2.13, 23.5], ["Si", -0.786, 6.282, 23.972], ["Si", 1.335, 0.488, 23.987], ["Si", 0.266, 3.397, 23.971], ["O", 0.406, 5.086, 16.129], ["O", 0.74, 5.205, 18.579]]}, "run_times": ["r²SCAN relaxation of a bulk crystal, in our DFT code (8 atoms): 45 s on 16 vCPUs (Intel Xeon).", "r²SCAN relaxation of the bulk crystals on their common plane lattice, in our DFT code (8 atoms): 103 s on 16 vCPUs (Intel Xeon).", "search for the stack's forms with the learned potentials PET-MAD-XS and PET-MAD, 7 runs (144 atoms): 1,317 to 5,475 s each on 16 vCPUs (AMD EPYC, Intel Xeon).", "r²SCAN relaxation of the stack, in our DFT code, 13 runs (142 to 146 atoms): 22 to 42 s each on one H100.", "r²SCAN single point of a strained bulk crystal, in our DFT code (8 atoms): 200 s on 16 vCPUs (Intel Xeon).", "r²SCAN single point, in our DFT code, 3 runs (142 to 144 atoms): 242 to 312 s each on one H100.", "search for the weakest cut with the learned potentials PET-MAD-XS and PET-MAD, 2 runs (144 atoms): 479 to 485 s each on 16 vCPUs (AMD EPYC).", "r²SCAN relaxation of one of the parted halves, in our DFT code, 12 runs (60 to 84 atoms): 60 to 698 s each on 16 vCPUs (AMD EPYC, Intel Xeon).", "r²SCAN single point, in our DFT code, 2 runs (60 to 84 atoms): 1,147 to 2,833 s each on 16 vCPUs (AMD EPYC).", "PBEsol relaxation of a bulk crystal, in our DFT code (8 atoms): 29 s on 16 vCPUs (AMD EPYC 9755).", "PBEsol single point, in our DFT code, 2 runs (60 to 84 atoms): 398 to 671 s each on 16 vCPUs (AMD EPYC, Intel Xeon).", "RPBE relaxation of a bulk crystal, in our DFT code (8 atoms): 48 s on 16 vCPUs (AMD EPYC).", "RPBE single point, in our DFT code, 2 runs (60 to 84 atoms): 503 to 523 s each on 16 vCPUs (AMD EPYC, Intel Xeon).", "PBEsol single point, in our DFT code (144 atoms): 33 s on one H100.", "RPBE single point, in our DFT code (144 atoms): 34 s on one H100.", "r²SCAN transmission in our DFT code, 3 runs (250 to 252 atoms): 145 to 171 s each on one H100.", "PBEsol transmission in our DFT code (252 atoms): 120 s on one H100.", "LAK transmission in our DFT code (252 atoms): 153 s on one H100."]}